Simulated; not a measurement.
{"formula": "C4H9NO2S", "space_group": "P-1", "property": "effective masses", "method": {"name": "r²SCAN+rVV10 without spin–orbit coupling or phonons, as the bare bands' conductivity masses, averaged over each edge's carriers at 300 K", "program": "The DFT code and BoltzTraP2 26.3.1"}, "notes": ["A carrier's mass is the harmonic mean over directions.", "The distance to the next band is the least at one k-point, among the states within 0.1 eV of the edge.", "Values are capped at 50 mₑ. A heavier mass is only rough, and the interpolation's noise can make it far too light.", "Coordinates of k are in the reciprocal axes of the conventional cell.", "The remaining notes are on the crystal's structure and ground state.", "In a crystal of molecules, the gap in r²SCAN+rVV10 was typically 35 to 45% narrower than by G₀W₀ in our tests."], "structure": {"cell": {"a": 5.105, "b": 5.46, "c": 11.16, "alpha": 103.32, "beta": 92.36, "gamma": 107.48}, "sites": [["C", "2i", 0.123, 0.1503, 0.1316], ["C", "2i", 0.1437, 0.9043, 0.1697], ["C", "2i", 0.1579, 0.7486, 0.3695], ["C", "2i", 0.2336, 0.9797, 0.3092], ["H", "2i", 0.0572, 0.2513, 0.8546], ["H", "2i", 0.1391, 0.1265, 0.3544], ["H", "2i", 0.2245, 0.5842, 0.3212], ["H", "2i", 0.2591, 0.8128, 0.4645], ["H", "2i", 0.2916, 0.5236, 0.7346], ["H", "2i", 0.2919, 0.7742, 0.0054], ["H", "2i", 0.3434, 0.6144, 0.1107], ["H", "2i", 0.458, 0.0776, 0.3256], ["H", "2i", 0.4557, 0.0649, 0.8781], ["O", "2i", 0.1089, 0.813, 0.8679], ["O", "2i", 0.342, 0.3033, 0.1082], ["N", "2i", 0.3455, 0.8009, 0.099], ["S", "2i", 0.2089, 0.3766, 0.6168]], "relaxed_in": "r²SCAN+rVV10", "starting_structure": "a measured one from the Crystallography Open Database"}, "values": {"electron_mass_mₑ": 4.5, "electron_masses_by_direction_mₑ": {"at 19° from [011]": 2.1, "at 23° from [01−1]": 9.2, "at 8° from a": 12}, "electron_density_of_states_mass_mₑ": 6.4, "effective_density_of_conduction_states_at_300_K_per_cm3": 4e+20, "conduction_bottom_at": "zone-boundary point k = (0, 0.5, 0)", "distance_to_the_next_conduction_band_eV": 0.1, "hole_mass_mₑ": 3.8, "hole_masses_by_direction_mₑ": {"at 7° from the normal to the bc plane": 1.5, "along b": 7.6, "normal to the ab plane": "over 50"}, "hole_density_of_states_mass_mₑ": 5.4, "effective_density_of_valence_states_at_300_K_per_cm3": 3.1e+20, "valence_top_at": "zone-boundary point k = (0.5, −0.5, 0.5)", "distance_to_the_next_valence_band_eV": 0.09}, "ground_state": {"method": "r²SCAN+rVV10", "program": "dft", "energy_above_hull_meV_per_atom": 102, "magnetic_order": "none"}, "notes_on_the_results": {"notes": ["Holes, whose edge lies at the zone-boundary point k = (0.5, −0.5, 0.5): 1.52 mₑ at 7° from the normal to the bc plane, 7.60 along b and 4500 normal to the ab plane, with a harmonic mean of 3.80. Their density-of-states mass, with all bands and valleys, is 5.37 mₑ. At the edge's own wavevector, the next band lies 0.09 eV lower. Among the states within 0.1 eV of the edge, that vertical distance is no smaller.", "The remaining notes are on the crystal's structure and ground state.", "Its volume ends 5% smaller than in the measured structure from which it began. The calculation leaves out thermal and zero-point expansion."], "on_the_method": {"known_error": "We have no test on crystals of molecules or on bands as narrow as its electrons' and holes', whose masses depend strongly on the functional, and whose real carriers often hop as small polarons."}}, "run_times": {"this_property": ["r²SCAN+rVV10 single point with band energies, 6 runs (34 atoms, 32 k-points): from 6 s (bands at 1 k-point) to 16 s (bands at 320 k-points) on 16 vCPUs (AMD EPYC), summing to 68 s.", "BoltzTraP2, band interpolation and Boltzmann transport (34 atoms, 5 bands, 508 irreducible k-points): 6 s on 4 vCPUs (AMD EPYC).", "Together these used 19 vCPU-minutes."]}}